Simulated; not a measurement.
{"formula": "Y6In5Ga", "space_group": "Cmmm", "property": "plasma frequency and Fermi velocity", "method": {"name": "r²SCAN", "program": "The DFT code and BoltzTraP2 26.3.1", "known_error": "In our tests on 28 metals, its plasma frequencies missed the measured ones by 13% in the median and were mostly too high, most of all in the magnets Fe and FeSn, at 1.7 and 2.6 times the measured."}, "notes": ["BoltzTraP2 interpolated the bands from 2096 irreducible k-points. The sums over the Fermi surface are at 300 K, without spin–orbit coupling. The plasma frequency is Drude's, unscreened. All electrons are taken to have one mean free path λ, which isn't calculated. Correlations that make electrons heavier are left out."], "values": {"plasma_frequency_eV": 3.51, "rms_fermi_velocity_1e5_m_per_s": 5.17, "resistivity_times_mean_free_path_1e-16_ohm_m2": 23.2, "lowest_plasma_frequency_eV": 3.38, "highest_plasma_frequency_eV": 3.61, "resistivity_times_mean_free_path_along_best_axis_1e-16_ohm_m2": 21.9, "resistivity_times_mean_free_path_along_worst_axis_1e-16_ohm_m2": 24.5}, "structure": {"cell": {"a": 5.266, "b": 15.801, "c": 7.462}, "sites": [["Y", "4k", 0, 0, 0.2581], ["Y", "8n", 0, 0.3376, 0.2528], ["In", "2b", 0.5, 0, 0], ["In", "4i", 0, 0.1684, 0], ["In", "4j", 0, 0.1699, 0.5], ["Ga", "2c", 0.5, 0, 0.5]], "relaxed_in": "r²SCAN", "starting_structure": "a calculated one from the Alexandria database"}, "ground_state": {"method": "r²SCAN", "program": "dft", "energy_above_hull_meV_per_atom": 44, "magnetic_order": "none"}, "notes_on_the_results": {"notes": ["The plasma frequency is 3.61 eV along a, 3.55 along b and 3.38 along c, with a root mean square of 3.51. On their own k-mesh, these sums have 0.46 states per eV and atom at the Fermi level.", "The resistivity times λ is 21.9 × 10⁻¹⁶ Ω m² along a, 23.5 along b and 24.5 along c, with a harmonic mean of 23.2.", "The remaining notes are on the crystal's structure and ground state.", "Started from a learned potential's guess instead, DFT relaxes the crystal into another form, with space group Cmmm and 25.80 Å³ per atom, which is 3 meV per atom lower."]}, "run_times": {"this_property": ["r²SCAN single point with band energies, 10 runs (12 atoms, 144 k-points): from 12 s (bands at 60 k-points) to 44 s (bands at 1,048 k-points) on 16 vCPUs (AMD EPYC), summing to 4.2 min.", "BoltzTraP2, band interpolation and Boltzmann transport, 5 runs (12 atoms): from 4 s (7 bands, 60 irreducible k-points) to 29 s (8 bands, 2,096 irreducible k-points) on 4 vCPUs (AMD EPYC), summing to 50 s.", "Together these used 70 vCPU-minutes."]}}